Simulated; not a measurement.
{"formula": "LiSiF5", "space_group": "C2/c", "property": "band gap", "method": {"name": "HSE06, without phonons or spin–orbit coupling, but for the values that name the coupling", "program": "dft"}, "values": {"band_gap_eV": 10.0, "gap_type": "direct", "valence_top_at": "Γ", "conduction_bottom_at": "Γ", "least_direct_gap_eV": 10.0, "band_gap_with_spin_orbit_eV": 10.0}, "structure": {"cell": {"a": 6.568, "b": 8.472, "c": 6.81, "beta": 112.83}, "sites": [["Li", "4e", 0, 0.326, 0.25], ["Si", "4a", 0, 0, 0], ["F", "4e", 0, 0.9361, 0.25], ["F", "8f", 0.0887, 0.1769, 0.098], ["F", "8f", 0.2404, 0.4397, 0.427]], "relaxed_in": "r²SCAN", "starting_structure": "a calculated one from the Alexandria database"}, "ground_state": {"method": "r²SCAN", "program": "dft", "energy_above_hull_meV_per_atom": 39, "band_gap_eV": 8.61, "magnetic_order": "none"}, "notes_on_the_results": {"notes": ["Spin–orbit coupling doesn't change the gap in r²SCAN on this structure, and so is taken not to change HSE06's."], "on_the_method": {"known_error": "In our tests on 19 halides to which it gave over 6 eV, HSE06 was 2 eV narrower than the measured gap on average."}}, "run_times": {"this_property": ["HSE06 single point with band energies (14 atoms, 45 k-points, bands at 5 k-points): 13 s on 16 vCPUs (Intel Xeon).", "r²SCAN+SOC single point with band energies (14 atoms, 63 k-points, with a search for the band edges over many further k-points): 18 s on 16 vCPUs (Intel Xeon).", "Together these used 8.3 vCPU-minutes.", "Of these, the runs added for a study of the band edges with spin–orbit coupling (methods run: r²SCAN+SOC) used 4.8 vCPU-minutes.", "A calculation may also rest on runs that weren't added for it."]}}